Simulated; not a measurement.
{"formula": "TlCu2Br2Cl", "space_group": "Cmcm", "property": "Bader charges", "method": {"name": "r²SCAN+rVV10, with Bader's analysis of the density", "program": "our DFT code", "known_error": "In our tests on over 100 crystals, our DFT code's and VASP's mean charges of an element differed by 0.01 e in the median, and by about 0.3 e at most, in perchlorates, where our DFT code's match a calculation with all the electrons."}, "notes": ["A Bader charge is not an oxidation state: in a salt it's usually smaller, and in an alloy it also counts how the atoms share the space.", "Our own script averages the atoms' charges, and gives any maximum of the density on a bond between two like atoms of a non-metal or metalloid to those atoms.", "The values leave out spin–orbit coupling.", "The remaining notes are on the crystal's structure and ground state.", "r²SCAN binds monovalent Cu in halides too weakly against divalent Cu and the metal, by 0.3 to 0.5 eV for each Cu atom in our tests against measurement. So it makes the real CuCl, CuBr and CuI unstable, and halides with less Cu too stable.", "r²SCAN+rVV10 puts Cu's and Ag's filled d levels too high, so such a compound's gap is typically 1 to 2 eV too narrow, and can close.", "With spin–orbit coupling a gap in r²SCAN+rVV10 is usually too narrow, so it needn't be nearer the real one than the gap without."], "values": {"mean_charges_e": {"Tl": 0.73, "Cu": 0.53, "Br": -0.56, "Cl": -0.65}, "mean_basin_volumes_Å3": {"Tl": 31.6, "Cu": 13.9, "Br": 33.0, "Cl": 24.0}}, "structure": {"cell": {"a": 9.613, "b": 12.117, "c": 5.141}, "sites": [["Tl", "4c", 0, 0.2052, 0.25], ["Cu", "8e", 0.3309, 0, 0], ["Br", "8g", 0.207, 0.8646, 0.25], ["Cl", "4c", 0, 0.6061, 0.25]], "relaxed_in": "r²SCAN+rVV10", "starting_structure": "a calculated one from the Alexandria database"}, "ground_state": {"method": "r²SCAN+rVV10", "program": "our DFT code", "energy_above_hull_meV_per_atom": 36, "magnetic_order": "none"}, "run_times": {"this_property": ["Our DFT code, r²SCAN+rVV10 single point with Bader charges (12 atoms, 120 k-points): 53 s on 4 vCPUs (Intel Xeon)."]}}